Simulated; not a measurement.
{"formula": "Ba2ZrS4", "space_group": "Pnma", "property": "relaxed structure and formation energy", "method": {"name": "r²SCAN+rVV10", "program": "dft"}, "notes": ["A learned potential took the relaxation's first steps, and DFT finished it. No distortion of lower symmetry was looked for, except any that an order of spins or orbitals brings, so the crystal may be unstable against one.", "The hull is built from a list of measured and predicted phases of these elements, in the same method. Most of those were relaxed by a learned potential and then loosely by DFT, which in a few left the potential's cell as it was.", "In our tests the cohesive energies of 22 transition metals missed by 0.4 eV per atom on average, and a compound carries its elements' errors in proportion.", "A label such as Ba1 counts that element's sites, in the structure's order.", "The formation energy is relative to bcc Ba, ω-Zr (lower in r²SCAN+rVV10 than its usual form) and orthorhombic S₈.", "The gap in r²SCAN+rVV10 is typically 20 to 30% too narrow, by our tests."], "structure": {"cell": {"a": 9.174, "b": 7.053, "c": 12.774}, "sites": [["Ba", "4c", 0.0214, 0.25, 0.1805], ["Ba", "4c", 0.3772, 0.25, 0.9335], ["Zr", "4c", 0.2829, 0.25, 0.5727], ["S", "4c", 0.0428, 0.25, 0.9177], ["S", "4c", 0.1877, 0.25, 0.3988], ["S", "8d", 0.169, 0.5142, 0.6524]], "relaxed_in": "r²SCAN+rVV10", "before_relaxation": {"source": "a guess, made by putting other elements into another crystal's structure, and relaxing or resizing it with learned potentials", "space_group": "Pnma", "cell": {"a": 9.155, "b": 7.153, "c": 12.935}, "sites": [["Ba", "4c", 0.0198, 0.25, 0.1828], ["Ba", "4c", 0.3773, 0.25, 0.9378], ["Zr", "4c", 0.2847, 0.25, 0.5731], ["S", "4c", 0.045, 0.25, 0.9221], ["S", "4c", 0.1874, 0.25, 0.4015], ["S", "8d", 0.17, 0.5125, 0.6516]]}}, "values": {"formation_energy_eV_per_atom": -2.146, "energy_above_hull_meV_per_atom": 103, "cohesive_energy_eV_per_atom": 5.39, "band_gap_eV": 2.71, "gap_is_direct": true, "least_direct_gap_eV": 2.71, "density_g_per_cm3": 3.97, "volume_Å3_per_atom": 29.52, "magnetic_order": "none", "dimensions_of_bonding": 3, "is_polar": false, "nearest_neighbours_Å": {"Zr–S": 2.37, "Ba–S": 3.07}, "neighbours": {"Ba1": "9 S (7 at 3.18 to 3.36 and 2 at 3.79 Å)", "Ba2": "8 S at 3.07 to 3.60 Å", "Zr": "4 S (2 at 2.37 and 2 at 2.39 Å) [ZrS₄ tetrahedron, angles 104 to 115°]", "S1": "1 Zr at 2.39 Å and 4 Ba (1 at 3.07, 1 at 3.36 and 2 at 3.79 Å)", "S2": "1 Zr at 2.39 Å and 5 Ba at 3.18 to 3.60 Å", "S3": "1 Zr at 2.37 Å and 4 Ba at 3.22 to 3.44 Å"}, "shortest_distances_of_other_pairs_Å": {"Ba–Zr": 3.72}, "lowest_mixture_of_other_formulas": [{"formula": "Ba3Zr2S7", "space_group": "P4_2/mnm", "share_of_atoms": 0.857, "formation_energy_eV_per_atom": -2.214, "structure_is_from": "the Materials Project"}, {"formula": "BaS", "space_group": "Fm-3m", "share_of_atoms": 0.143, "formation_energy_eV_per_atom": -2.448, "structure_is_from": "the Materials Project"}], "energy_above_that_mixture_meV_per_atom": 101}, "notes_on_the_results": {"notes": ["Through its 9 S, Ba1 shares faces with 4 Ba, edges with 6 Ba and 3 Zr, and corners with 5 Ba and 3 Zr. Through its 8 S, Ba2 shares faces with 4 Ba and 1 Zr, edges with 4 Ba and 2 Zr, and corners with 5 Ba and 1 Zr. Through its 4 S, Zr shares a face with 1 Ba, edges with 5 Ba, and corners with 4 Ba.", "The crystal lies 103 meV per atom above another structure of this formula, one from the Materials Project in space group I4/mmm. That structure has a formation energy of −2.249 eV per atom and 27.7 Å³ per atom, and is listed with 7 atoms in its primitive cell. On its own mesh of k-points, that structure's gap is 0.9 eV in r²SCAN+rVV10 (a full calculation, which looks between those k-points, may find it up to 1 eV narrower, or closed). The Materials Project or the COD lists a sample in that space group.", "The relaxed crystal is itself among the listed phases, one built by analogy with a form of Ba₂TiS₄.", "No moments survive from a start with parallel spins.", "The band gap is direct, at Γ."], "on_the_method": {"known_error": "On compounds with a large volume per atom in our tests, it missed measured formation enthalpies by 0.06 eV per atom and volumes by 1.7% on average. Its competing phases and elements may have used any of our builds. Put on one zero, their energies agreed within 0.13 meV per atom in nine of ten, but about one magnetic run in fifty ended in another state."}}, "run_times": {"relaxation_and_ground_state": ["The learned potential PET-MAD, first guess at the structure, which DFT may not use (28 atoms): 15 s on 4 vCPUs (AMD EPYC).", "r²SCAN+rVV10 single point, 2 runs (28 atoms): 14 s (12 k-points, spin-polarised) and 20 s (48 k-points) on 16 vCPUs (Intel Xeon).", "r²SCAN+rVV10 relaxation (28 atoms, 12 k-points, 5 steps): 24 s on 16 vCPUs (Intel Xeon).", "r²SCAN+rVV10 single point with band energies, 2 runs (28 atoms, 12 k-points): 12 s (bands at 4 k-points) and 36 s (bands at 44 k-points) on 16 vCPUs (Intel Xeon).", "Together these used 29 vCPU-minutes."]}}